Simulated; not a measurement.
{"material": "amorphous SiO₂/largely crystalline HfO₂ with an oxide layer of 75% Pm and 25% Lu", "family": "dipole layers between amorphous silica and largely crystalline hafnia", "design": {"dopant": "Pm", "codopant": "Lu", "share": 25}, "added_cations_1e14_per_cm2": {"Lu": 1.81, "Pm": 5.44}, "method": "Learned potentials made this structure. NEP89 quenched the two films, and PET-MAD relaxed them, and then, with every mass set to 25 u, melted the middle of the stack at 5000 K, held it at 3200 K for 4.5 ps, cooled it to 1400 K in 9 ps and then to 100 K, and relaxed it. r²SCAN in our DFT code at 500 eV (PAW, Γ point, dipole correction) then relaxed it for up to 12 steps, towards 0.12 eV/Å. Atoms tagged 0 stayed where the potentials put them, and those tagged 2 moved as one body. The undoped stacks' and crystalline oxides' values were calculated beforehand in our DFT code, with the same PAW files. A threshold shift is the vacuum step of a blank, which is the same stack with a layer of HfO₂, less this stack's. The learned potential is poor for open 4f shells, so it melted La in place of Pm, and only the DFT relaxation tells the two apart. There Pm is trivalent, with its 4f electrons held in the core, so their levels are left out of the gap.", "check_against_measurements": "This method missed its check: for six elements, differences between mean shifts were 0.32 V off, where 0.25 was allowed and predicting no change gives 0.44. That supports a large change's direction, and not its size. The other quantities are unchecked. No measured shift was compared for Lu. No measured shift was compared for Pm.", "limits": "There is no silicon channel, gate metal or fixed charge, and the layer was put at the interface by hand. The potentials have no explicit long-range electrostatics. PET-MAD's energies favour large dipoles more than r²SCAN's do, so it probably exaggerates differences between layers. The slab's free faces can set its gap. The melt's height is fixed by an assumed volume for each oxide, which the added thickness mostly repeats.", "note": "This is one small glass. Its step scatters from glass to glass by 0.6 to 1.2 V, depending on the layer, so only the mean of many is a prediction. A state's shares are as our DFT code divides it among the atoms, and another division would give other shares.", "caution": "Some of these results are doubtful; see the notes after them.", "zero_of_the_shifts": "The blank only adds HfO₂ to HfO₂, which should shift nothing, yet its vacuum step lies 0.26 ± 0.05 V from that of the stack with no layer, for an unknown cause. So the zero of these shifts is unsure by about that much, and those from the blank were mostly more negative than the measured ones.", "threshold_shift_of_all_cells_V": {"mean": -0.465, "standard_error": 0.071, "cells": 128, "mean_from_the_stack_with_no_layer": -0.201}, "r2SCAN": {"vacuum_step_hafnia_less_silica_eV": 0.471, "slab_gap_eV": 3.392, "highest_filled_state_shares": {"O": 0.95, "Si": 0.0, "Hf": 0.05, "Lu": 0.0, "Pm": 0.0}, "lowest_empty_state_shares": {"O": 0.65, "Si": 0.18, "Hf": 0.02, "Lu": 0.0, "Pm": 0.14}, "threshold_shift_V": -1.886, "largest_force_left_eV_per_angstrom": 0.603, "dopants": {"Lu": {"effective_coordination_number": 5.28, "oxygen_bond_angstrom": 2.227, "share_of_its_oxygens_on_Si": 0.08, "share_of_its_oxygens_on_Hf": 1.0}, "Pm": {"effective_coordination_number": 4.8, "oxygen_bond_angstrom": 2.344, "share_of_its_oxygens_on_Si": 0.36, "share_of_its_oxygens_on_Hf": 0.68}}, "Si_O_Si_bridges": 42, "oxygens_on_one_Si": 11, "O_O_bonds": 0}, "structure_from_the_learned_potentials": {"cell_angstrom": [10.5, 10.5, 29.0], "elements": "O O O O O Si Si O Si Si Si O Si Si O O O Si O Si Si O O Si Si Si O O O O O Si O O O O O O O O Si O O O Si O O O O O O O O Si O O O Si Si O Si Si Si O Si O Si O O O O O Hf O O O Hf O Hf O O O O O O O Hf O O O Hf Hf O O O O Hf O O O O O O Hf Hf O Hf O Hf O O Hf O O Hf Hf O O Hf O Hf O Hf O Hf O Hf O O Hf O Hf O O Hf O O O O O O O Hf Hf Lu O O Pm O Pm Lu O O O O Pm O O O O Pm O Pm Pm", "tags": "10101100000011110010110100110001001100111010000101011100101101001011011021122222121211221221222121211111111222211122211221121112221212122121121111111111111111111111", "positions_angstrom": [[9.13, 7.796, 10.286], [6.463, 9.793, 5.062], [6.84, 9.149, 9.729], [7.145, 3.904, 5.443], [6.06, 0.445, 14.991], [9.124, 0.999, 8.72], [5.062, 9.721, 5.9], [4.737, 3.018, 5.986], [2.286, 0.317, 5.98], [1.471, 7.931, 7.248], [6.609, 5.971, 8.335], [3.157, 4.156, 7.716], [1.783, 5.618, 11.492], [8.398, 6.104, 10.672], [1.114, 8.009, 8.859], [1.107, 4.19, 11.898], [5.326, 6.929, 7.96], [5.747, 4.28, 6.178], [9.179, 0.562, 18.219], [3.699, 2.698, 7.176], [0.394, 7.974, 10.276], [4.768, 1.553, 11.037], [3.79, 0.089, 5.344], [0.824, 2.707, 12.547], [8.681, 3.822, 6.011], [6.807, 9.943, 8.329], [9.359, 10.202, 9.705], [3.577, 8.508, 15.214], [4.597, 8.189, 5.79], [6.177, 4.528, 7.728], [0.676, 4.201, 8.355], [3.765, 1.715, 9.815], [8.748, 3.639, 7.63], [8.982, 10.395, 5.123], [2.687, 6.424, 12.545], [6.954, 6.114, 9.915], [1.889, 9.407, 6.691], [8.011, 6.479, 7.614], [9.629, 2.307, 9.554], [7.5, 0.929, 8.549], [2.196, 4.181, 9.013], [4.516, 2.015, 8.394], [1.942, 2.504, 13.676], [9.978, 0.842, 7.339], [9.97, 1.032, 5.723], [5.452, 10.163, 7.439], [8.366, 7.775, 5.3], [2.6, 2.889, 9.904], [2.732, 6.909, 6.996], [0.565, 6.667, 11.174], [0.962, 0.732, 5.115], [2.746, 0.379, 9.77], [9.827, 2.542, 13.094], [5.152, 4.393, 15.107], [9.45, 2.54, 5.364], [2.49, 1.681, 6.853], [8.284, 6.089, 12.232], [7.912, 9.303, 5.641], [8.27, 9.295, 10.516], [1.071, 1.278, 11.68], [9.066, 6.73, 6.355], [2.482, 2.838, 15.166], [4.341, 6.862, 6.651], [4.889, 5.607, 5.746], [2.005, 0.036, 11.158], [9.337, 5.275, 5.673], [9.711, 3.798, 8.901], [7.978, 9.723, 11.999], [0.046, 7.358, 6.685], [2.459, 5.427, 10.015], [9.255, 4.948, 9.95], [7.828, 9.237, 7.275], [9.566, 9.328, 22.398], [1.803, 9.344, 19.953], [8.678, 7.52, 17.919], [0.179, 0.578, 22.119], [6.898, 7.578, 23.489], [5.746, 2.328, 23.928], [4.307, 2.326, 22.409], [2.938, 9.32, 23.871], [9.455, 9.218, 20.251], [0.494, 5.829, 23.934], [3.584, 4.019, 14.939], [5.747, 5.832, 23.928], [6.876, 2.607, 19.765], [6.405, 0.471, 17.878], [6.898, 4.079, 23.494], [2.937, 5.823, 23.882], [3.886, 0.042, 17.811], [0.18, 4.077, 22.122], [9.563, 2.329, 22.401], [0.262, 9.747, 18.804], [2.901, 0.577, 21.923], [5.426, 4.076, 22.113], [2.938, 2.319, 23.887], [6.998, 4.836, 18.52], [9.565, 5.829, 22.397], [4.105, 5.814, 20.242], [0.494, 2.326, 23.938], [6.28, 7.293, 19.054], [4.053, 2.157, 20.272], [3.755, 7.861, 18.142], [6.124, 8.19, 16.628], [8.485, 4.011, 19.67], [7.035, 6.422, 17.262], [6.974, 9.53, 19.866], [10.34, 2.12, 17.141], [5.428, 7.575, 22.103], [4.309, 5.824, 22.408], [2.904, 7.564, 21.923], [8.185, 2.332, 23.866], [8.063, 7.712, 19.867], [1.279, 6.51, 19.228], [1.333, 0.973, 18.417], [1.646, 7.574, 23.508], [1.645, 4.073, 23.514], [8.154, 4.078, 21.909], [5.948, 5.09, 13.894], [3.077, 8.269, 13.29], [8.154, 0.582, 21.909], [6.895, 0.579, 23.492], [9.073, 5.887, 20.236], [3.035, 0.542, 19.669], [8.185, 9.329, 23.859], [3.777, 6.981, 16.429], [0.197, 0.54, 15.727], [5.452, 9.154, 18.535], [2.902, 4.066, 21.93], [0.495, 9.326, 23.936], [4.311, 9.325, 22.4], [8.693, 2.181, 15.992], [1.647, 0.574, 23.51], [3.136, 10.018, 12.196], [0.182, 7.579, 22.114], [5.043, 1.496, 16.648], [5.746, 9.328, 23.922], [8.186, 5.832, 23.861], [5.225, 5.555, 16.315], [8.156, 7.576, 21.907], [4.276, 9.41, 20.221], [0.782, 8.713, 17.249], [5.424, 0.578, 22.107], [7.833, 0.885, 19.786], [2.83, 7.373, 19.882], [5.077, 3.902, 19.456], [6.0, 3.056, 15.436], [1.255, 3.212, 16.143], [8.143, 3.743, 14.52], [8.573, 8.904, 14.499], [7.039, 7.294, 13.834], [2.034, 9.996, 16.048], [9.757, 3.849, 18.087], [4.514, 3.024, 17.674], [9.358, 2.239, 20.306], [5.104, 8.448, 13.012], [5.546, 0.18, 12.776], [8.12, 5.808, 15.649], [1.417, 9.165, 14.052], [2.1, 6.197, 16.165], [0.897, 9.272, 11.122], [0.203, 6.16, 17.372], [3.22, 1.424, 15.579], [10.064, 10.358, 13.551], [7.95, 10.179, 16.258]]}, "structure_after_r2SCAN": {"cell_angstrom": [10.5, 10.5, 29.0], "elements": "O O O O O Si Si O Si Si Si O Si Si O O O Si O Si Si O O Si Si Si O O O O O Si O O O O O O O O Si O O O Si O O O O O O O O Si O O O Si Si O Si Si Si O Si O Si O O O O O Hf O O O Hf O Hf O O O O O O O Hf O O O Hf Hf O O O O Hf O O O O O O Hf Hf O Hf O Hf O O Hf O O Hf Hf O O Hf O Hf O Hf O Hf O Hf O O Hf O Hf O O Hf O O O O O O O Hf Hf Lu O O Pm O Pm Lu O O O O Pm O O O O Pm O Pm Pm", "tags": "10101100000011110010110100110001001100111010000101011100101101001011011021122222121211221221222121211111111222211122211221121112221212122121121111111111111111111111", "positions_angstrom": [[9.168, 7.776, 10.325], [6.463, 9.793, 5.062], [6.885, 9.124, 9.714], [7.145, 3.904, 5.443], [6.09, 0.189, 14.799], [9.14, 0.989, 8.731], [5.062, 9.721, 5.9], [4.737, 3.018, 5.986], [2.286, 0.317, 5.98], [1.471, 7.931, 7.248], [6.609, 5.971, 8.335], [3.157, 4.156, 7.716], [1.772, 5.433, 11.494], [8.379, 6.09, 10.699], [1.126, 7.96, 8.859], [1.051, 4.002, 11.808], [5.326, 6.929, 7.96], [5.747, 4.28, 6.178], [9.219, -0.047, 18.006], [3.699, 2.698, 7.176], [0.443, 7.892, 10.301], [4.779, 1.439, 11.034], [3.79, 0.089, 5.344], [0.884, 2.55, 12.595], [8.681, 3.822, 6.011], [6.807, 9.943, 8.329], [9.412, 10.163, 9.645], [3.549, 7.664, 15.209], [4.597, 8.189, 5.79], [6.177, 4.528, 7.728], [0.676, 4.201, 8.355], [3.776, 1.63, 9.818], [8.748, 3.639, 7.63], [8.982, 10.395, 5.123], [2.759, 6.127, 12.539], [6.955, 6.112, 9.904], [1.889, 9.407, 6.691], [8.011, 6.479, 7.614], [9.64, 2.302, 9.554], [7.513, 0.922, 8.554], [2.193, 4.11, 9.011], [4.516, 2.015, 8.394], [1.95, 2.654, 13.77], [9.978, 0.842, 7.339], [9.97, 1.032, 5.723], [5.452, 10.163, 7.439], [8.366, 7.775, 5.3], [2.563, 2.773, 9.845], [2.732, 6.909, 6.996], [0.62, 6.568, 11.172], [0.962, 0.732, 5.115], [2.783, 0.275, 9.759], [9.883, 2.258, 13.077], [5.303, 4.083, 15.038], [9.45, 2.54, 5.364], [2.49, 1.681, 6.853], [8.257, 6.11, 12.245], [7.912, 9.303, 5.641], [8.329, 9.297, 10.499], [1.343, 1.089, 11.871], [9.066, 6.73, 6.355], [2.555, 2.608, 15.256], [4.341, 6.862, 6.651], [4.889, 5.607, 5.746], [2.177, -0.156, 11.199], [9.337, 5.275, 5.673], [9.711, 3.798, 8.912], [8.029, 9.836, 11.938], [0.046, 7.358, 6.685], [2.482, 5.326, 10.024], [9.241, 4.948, 9.947], [7.828, 9.237, 7.275], [9.617, 8.69, 22.231], [1.846, 8.663, 19.745], [8.821, 6.826, 17.875], [0.229, -0.06, 21.951], [6.948, 6.94, 23.322], [5.797, 1.69, 23.761], [4.357, 1.688, 22.241], [2.989, 8.682, 23.703], [9.497, 8.608, 20.087], [0.544, 5.191, 23.767], [3.662, 3.882, 15.159], [5.797, 5.194, 23.761], [6.917, 2.019, 19.64], [6.428, 0.036, 17.718], [6.949, 3.441, 23.327], [2.987, 5.185, 23.715], [3.921, -0.5, 17.568], [0.23, 3.438, 21.954], [9.614, 1.69, 22.234], [0.303, 9.121, 18.614], [2.952, -0.061, 21.756], [5.477, 3.438, 21.945], [2.988, 1.681, 23.72], [7.032, 4.287, 18.417], [9.615, 5.19, 22.23], [4.247, 5.223, 20.105], [0.545, 1.688, 23.771], [6.316, 6.758, 18.864], [4.113, 1.501, 20.1], [3.9, 7.2, 17.843], [6.572, 7.876, 16.468], [8.506, 3.421, 19.554], [7.072, 5.891, 17.183], [7.028, 8.954, 19.612], [10.423, 1.564, 17.096], [5.478, 6.936, 21.936], [4.36, 5.186, 22.24], [2.954, 6.926, 21.755], [8.236, 1.694, 23.699], [8.096, 7.139, 19.738], [1.744, 5.728, 18.654], [1.371, 0.365, 18.314], [1.697, 6.936, 23.34], [1.695, 3.435, 23.347], [8.205, 3.44, 21.742], [6.123, 4.601, 13.761], [3.285, 7.916, 13.26], [8.204, -0.056, 21.742], [6.946, -0.059, 23.324], [9.178, 5.276, 20.083], [3.079, -0.107, 19.534], [8.236, 8.691, 23.692], [3.297, 6.058, 16.302], [0.411, 0.17, 15.613], [5.532, 8.607, 18.221], [2.952, 3.428, 21.763], [0.546, 8.688, 23.768], [4.362, 8.687, 22.233], [8.802, 1.652, 15.82], [1.697, -0.064, 23.342], [3.383, 9.639, 12.024], [0.233, 6.941, 21.946], [5.082, 1.109, 16.529], [5.797, 8.69, 23.754], [8.237, 5.194, 23.694], [5.34, 5.378, 16.076], [8.207, 6.938, 21.739], [4.339, 8.776, 19.987], [0.907, 8.203, 17.039], [5.475, -0.06, 21.939], [7.875, 0.296, 19.612], [3.028, 6.792, 19.636], [5.11, 3.309, 19.394], [6.093, 2.745, 15.481], [1.399, 2.788, 16.358], [8.182, 3.304, 14.488], [8.669, 8.658, 14.313], [7.12, 6.977, 14.052], [2.204, 9.525, 16.005], [9.732, 3.3, 17.932], [4.484, 2.606, 17.564], [9.418, 1.622, 20.107], [5.309, 8.155, 13.089], [5.676, -0.144, 12.618], [8.259, 5.28, 15.597], [1.712, 8.996, 13.907], [1.554, 5.61, 15.66], [0.941, 9.193, 11.129], [0.07, 5.399, 17.248], [3.315, 1.161, 15.41], [10.256, 10.076, 13.561], [7.933, 9.884, 16.056]]}, "notes_on_the_results": {"known_limit": "Where our DFT code holds a lanthanide's 4f shell in the core, it uses pslibrary's PAW files with an added f projector. That projector was set by agreement with VASP, so a repeat in VASP isn't wholly independent. "}, "run_times": ["melt and quench of 2 cells with the learned potential PET-MAD, 64 runs (164 atoms): 3,929 to 6,379 s each on 4 vCPUs (AMD EPYC).", "r²SCAN relaxation in our DFT code, 128 runs (164 atoms): 197 to 1,053 s each on 16 vCPUs (AMD EPYC, Intel Xeon).", "HSE06 single point in our DFT code, 4 runs (164 atoms): 778 to 956 s each on 16 vCPUs (AMD EPYC, Intel Xeon)."]}